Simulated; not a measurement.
{"formula": "ScMnRuSi2", "space_group": "I-4m2", "property": "magnetocrystalline anisotropy and orbital moments", "method": {"name": "r²SCAN with spin–orbit coupling, in the projected form, by second variation, summed by tetrahedra", "program": "dft", "known_error": "On 20 ferromagnetic metals in our tests, given their measured structures and orders, it had the measured easy direction for 16 and the anisotropy constant within a factor of two for 10, but another order can reverse its sign. r²SCAN has no unique form for spins that can tilt. On 60 random magnets with small cells, in the DFT code but with smearing, older PAW data and coarser k-meshes, the spin–orbit part in its multicollinear form, which we trust less, differed from the projected form's by a median of 21%, and had the other sign for 6. In the projected form, second variation came within 10% of self-consistent runs for 56 of the 58 of those that had both."}, "notes": ["The anisotropy field is 2K/M, the magnetic hardness is √(K/μ₀M²), and the bound on the energy product is for a coercivity as large as that field.", "The anisotropy is for 0 K, and includes the dipolar energy. We haven't tested the orbital moments against measurements.", "The remaining notes are on the crystal's structure and ground state.", "r²SCAN can give a metal moments that are too large, or that the real one lacks, and can choose the wrong order."], "structure": {"cell": {"a": 3.88, "c": 10.178}, "sites": [["Sc", "2a", 0, 0, 0], ["Mn", "2c", 0, 0.5, 0.25], ["Ru", "2d", 0, 0.5, 0.75], ["Si", "4e", 0, 0, 0.3848]], "relaxed_in": "r²SCAN", "starting_structure": "a calculated one from the Alexandria database"}, "values": {"anisotropy_constant_MJ_per_m3": 0.93, "anisotropy_energy_meV_per_magnetic_atom": 0.45, "easy_axis": "c", "direction_is_clear_of_the_k_point_error": true, "anisotropy_field_T": 5.5, "magnetic_hardness_parameter": 2.53, "bound_on_the_energy_product_kJ_per_m3": 36, "spin_magnetisation_T": 0.43, "orbital_moments_μB": {"spins along c": {"Mn": 0.033, "Ru": -0.009}, "spins along a": {"Mn": 0.03, "Ru": 0.003}}}, "ground_state": {"method": "r²SCAN", "program": "dft", "energy_above_hull_meV_per_atom": 18, "magnetic_order": "ferromagnetic"}, "notes_on_the_results": {"notes": ["Spin–orbit coupling is added to the collinear state by second variation. In r²SCAN the spin moments within atomic spheres are Sc −0.12, Mn 2.93, Ru 0.09, Si −0.05 μB.", "The easy axis is c. Spins at right angles to it, along a, cost 0.45 meV per magnetic atom more, so K = 0.93 MJ/m³, to within about 0.01 from the k-points and how they are summed.", "In meV per magnetic atom, the energy along a less that along c is made of +0.47 from spin–orbit coupling in second variation with smearing, +0.01 from removing the smearing and −0.03 from the dipolar fields between the atoms (without a sample's shape). Half the change in each element's spin–orbit energy is Sc +0.01, Mn +0.27, Ru +0.18, Si +0.00. That splits what two elements cause together equally between them, and would add up to the first part if second order were exact.", "Orbital moments are means over a site's atoms, projected on orthogonalised (Löwdin) atomic orbitals, in second variation, and positive where parallel to the atom's spin.", "The dipolar part is summed over the spin density of the run without spin–orbit coupling. It leaves out each atom's field on itself, taking an atom to be all the points that lie nearest to it. With touching spheres as the atoms, it would be −0.02 meV per magnetic atom, in place of −0.03.", "In its projected form, r²SCAN sees the spin density only along the direction that is being tested, so a tilt of the spins away from that direction has no exchange field.", "The finest k-mesh has 4,096 points. The directions' energies are summed on it by tetrahedra, which have no smearing but converge more slowly with the k-mesh. The density, the spin and orbital moments and the elements' shares have a Gaussian smearing of 0.1 eV. The PAW data and the cutoff, of 528 eV, are the defaults of the DFT code."]}, "run_times": {"this_property": ["r²SCAN single point (5 atoms, 512 k-points, spin-polarised): 18 s on 4 vCPUs (Intel Xeon).", "NumPy and SciPy, dipolar sum over the spin density: 3 s on 4 vCPUs (Intel Xeon).", "r²SCAN single point with force-theorem magnetic anisotropy, continued from the converged state, 2 runs (5 atoms, 512 k-points, spin-polarised): 37 s and 1.9 min (4,096-point k-mesh for the non-self-consistent bands) on 4 vCPUs (Intel Xeon).", "Together these used 11 vCPU-minutes."]}}